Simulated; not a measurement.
{"formula": "Sm2CF2", "space_group": "P-3m1", "property": "orbital make-up of the electronic states", "method": {"name": "r²SCAN, with Löwdin's projections of the states", "program": "our DFT code", "known_error": "In our tests on 61 crystals, our DFT code and VASP agreed within 0.05 eV on a centre and 1 point on a share nine times in ten, but another choice of orbitals often changes a share by 10 to 60% of itself, and typically moves a centre by 0.1 eV, or by 0.3 for an early metal's d and 0.7 for a metal's p."}, "notes": ["Our DFT code projects the states on free atoms' orbitals, made orthogonal by Löwdin's method, and our own script averages over energy, so counts and shares are approximate.", "A shell's centre is the mean energy of the middle 80% of its filled states, over all its element's atoms, and its marks are the means around their 10% and 90% points. Its count includes its share of the bonds, so a formally empty shell has one too.", "What a shell has below the lowest energy that is counted, as in the 2s bands of N, O and F, is left out, so its count can be short.", "Energies are from the valence-band top, and states are counted down to −12 eV. A shell may have gaps between its marks, so its centre is a mean and needn't be a level. Weight in a distant band can pull a mark far out, and the centre too.", "The shares of the highest filled and the lowest empty state are means over any states that are degenerate with them. Those within 0.3 eV can differ, since a flatter band nearby can outweigh that state.", "The rest of the states lies in shells that aren't named, such as most elements' outer s, or in no orbital, as between the atoms. Most metals' empty p shells aren't projected on, so their neighbours' counts and shares take in part of that weight.", "The d shell of Sm is wide enough to take in part of the neighbours' states, so its weight in the filled states can be too high.", "The remaining notes are on the crystal's structure and ground state.", "Sm is calculated as trivalent, with its 4f electrons held in the core, so their moment and levels are left out. Its PAW file is pslibrary's, regenerated with an added f projector that was set by agreement with VASP.", "Sm's empty 4f level may really lie below the conduction band, and narrow the gap. Sm is really divalent in salts such as its diiodide, but is held trivalent here. So this crystal may really lie above a mixture that holds Sm²⁺.", "The gap in r²SCAN is typically 20 to 30% too narrow, by our tests."], "values": {"filled_shells": {"Sm 5d": {"electrons_per_atom": 1.6, "centre_eV": -2.66, "lower_mark_eV": -7.9, "upper_mark_eV": -0.2}, "C 2p": {"electrons_per_atom": 3.4, "centre_eV": -0.51, "lower_mark_eV": -1.0, "upper_mark_eV": -0.1}, "F 2p": {"electrons_per_atom": 5.5, "centre_eV": -6.46, "lower_mark_eV": -7.2, "upper_mark_eV": -5.8}}, "shares_within_0.3_eV_of_the_valence_band_top_percent": {"C 2p": 60, "Sm 5d": 35, "F 2p": 2, "the rest": 3}, "shares_within_0.3_eV_of_the_conduction_band_bottom_percent": {"Sm 5d": 91, "F 2p": 6, "C 2p": 2, "the rest": 2}, "shares_of_the_highest_filled_state_percent": {"C 2p": 61, "Sm 5d": 32, "F 2p": 5, "the rest": 2}, "shares_of_the_lowest_empty_state_percent": {"Sm 5d": 93, "F 2p": 5, "the rest": 2}}, "structure": {"cell": {"a": 3.772, "c": 6.467}, "sites": [["Sm", "2d", "1/3", "2/3", 0.2173], ["C", "1a", 0, 0, 0], ["F", "2d", "1/3", "2/3", 0.6107]], "relaxed_in": "r²SCAN", "starting_structure": "a calculated one from the Open Quantum Materials Database"}, "ground_state": {"method": "r²SCAN", "program": "our DFT code", "energy_above_hull_meV_per_atom": 0, "magnetic_order_without_4f_moments": "none"}, "run_times": {"this_property": ["Our DFT code, r²SCAN single point with density of states (5 atoms, 256 k-points, 2,601-point k-mesh for the density of states): 22 s on 4 vCPUs (Intel Xeon)."]}}